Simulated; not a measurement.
{"formula": "Mg2Te3O8", "space_group": "C2/c", "property": "dielectric response", "method": {"name": "r²SCAN perturbation theory, at 0 K", "program": "dft", "known_error": "In our tests against measurements, in r²SCAN, electronic permittivities of main-group and closed-shell compounds were typically 4% too high (65 crystals), and static ones under 20 were 4% off (85, mostly measured at room temperature)."}, "notes": ["The indices and the reflectance, at normal incidence, hold well below the gap and above the vibrations, and the polarisability is by Clausius and Mossotti's relation. A single permittivity is a mean over directions, and the single index and the reflectance follow from the mean electronic permittivity. The principal indices are listed lowest first, and the birefringence is their spread.", "Tensors have x along a and y in the plane of a and b, and a Born tensor is that of the atom at its site's listed position, with a row for each direction of the field. An element's sites are numbered in the structure's order.", "The listed frequencies are harmonic, at Γ and transverse, with each degenerate set given once. Stability away from Γ wasn't calculated.", "The values leave out spin–orbit coupling.", "The remaining notes are on the crystal's structure and ground state.", "The gap in r²SCAN is typically 20 to 30% too narrow, by our tests."], "structure": {"cell": {"a": 12.64, "b": 5.232, "c": 11.616, "beta": 98.52}, "sites": [["Mg", "8f", 0.2322, 0.1917, 0.3528], ["Te", "4e", 0, 0.8405, 0.25], ["Te", "8f", 0.1366, 0.1881, 0.0568], ["O", "8f", 0.0804, 0.0659, 0.3528], ["O", "8f", 0.1143, 0.1334, 0.636], ["O", "8f", 0.2005, 0.3544, 0.1926], ["O", "8f", 0.2369, 0.4916, 0.9733]], "relaxed_in": "r²SCAN", "starting_structure": "a calculated one from the Materials Project"}, "values": {"static_permittivity": 14.9, "electronic_permittivity": 3.69, "ionic_permittivity": 11.2, "refractive_index": 1.92, "principal_refractive_indices": [1.814, 1.868, 2.072], "birefringence": 0.258, "reflectance_below_the_gap": 0.099, "electronic_polarisability_Å3_per_formula_unit": 21.4, "static_permittivity_tensor": [[20.5, 0, -8.0], [0, 8.27, 0], [-8.0, 0, 16.0]], "electronic_permittivity_tensor": [[3.79, 0, -0.39], [0, 3.29, 0], [-0.39, 0, 4.0]], "born_charges_e": [{"site": "Mg", "mean": 2.23, "tensor": [[2.09, 0.28, 0.01], [0.34, 2.42, 0.1], [0.26, -0.34, 2.19]]}, {"site": "Te1", "mean": 3.69, "tensor": [[4.85, 0, -1.56], [0, 1.4, 0], [-1.23, 0, 4.81]]}, {"site": "Te2", "mean": 3.82, "tensor": [[3.7, 1.67, -0.77], [1.1, 3.49, 0.06], [-0.65, -0.44, 4.27]]}, {"site": "O1", "mean": -1.85, "tensor": [[-1.93, -0.33, -0.38], [-0.08, -1.12, 0.19], [-0.44, -0.37, -2.5]]}, {"site": "O2", "mean": -2.22, "tensor": [[-2.44, 1.16, 1.45], [0.19, -1.88, -0.78], [0.97, -1.05, -2.33]]}, {"site": "O3", "mean": -1.77, "tensor": [[-1.27, -0.27, -0.06], [-0.45, -1.68, -0.6], [-0.53, -0.21, -2.36]]}, {"site": "O4", "mean": -2.06, "tensor": [[-2.58, -0.23, 0.54], [-0.35, -1.93, 0.27], [1.01, 0.31, -1.67]]}], "infrared_active_frequencies_cm-1": [72, 90, 113, 124, 134, 147, 155, 182, 185, 194, 224, 238, 259, 278, 298, 302, 340, 345, 358, 359, 373, 393, 402, 431, 481, 483, 511, 513, 538, 595, 648, 674, 711, 737, 757, 761], "permittivity_that_each_adds": [0.13, 0.08, 0.01, 0.0, 2.35, 0.08, 2.14, 0.58, 0.13, 1.4, 0.14, 0.35, 1.06, 0.01, 0.2, 0.27, 0.11, 0.14, 0.23, 0.03, 0.33, 0.13, 0.14, 0.02, 0.22, 0.18, 0.25, 0.05, 0.11, 0.03, 0.03, 0.04, 0.22, 0.01, 0.01, 0.02], "other_optical_frequencies_cm-1": [64, 72, 85, 116, 127, 128, 131, 155, 186, 188, 194, 215, 237, 256, 273, 303, 303, 322, 323, 333, 346, 356, 359, 374, 384, 412, 419, 492, 517, 538, 549, 575, 630, 635, 636, 701, 740, 761, 785], "highest_polar_longitudinal_frequency_cm-1": 795}, "ground_state": {"method": "r²SCAN", "program": "dft", "energy_above_hull_meV_per_atom": 0, "magnetic_order": "none"}, "notes_on_the_results": {"notes": ["Of the 11.2 that the ions add to the mean permittivity, 2.35 comes from the vibration at 134 cm⁻¹ (kinetic energy 62% O and 29% Te), 2.14 from that at 155 cm⁻¹ (57% Te, 29% O and 14% Mg) and 1.40 from that at 194 cm⁻¹ (88% O and 10% Te). The lowest vibration that adds 0.1 or more is at 72 cm⁻¹ (70% Te and 25% O), and adds 0.13. The polar vibrations' mean frequency, weighted by what each adds and taken over inverse squares, is 177 cm⁻¹.", "The lowest optical vibration's kinetic energy is 73% Te and 20% O, and the highest one's 88% O.", "The structure's symmetry forbids piezoelectricity."]}, "run_times": {"this_property": ["r²SCAN DFPT Γ-point phonons, permittivity and Born charges with their ground state (26 atoms, 24 k-points, further k-points of its own for the field's response): 80 s on 16 vCPUs (AMD EPYC)."]}}